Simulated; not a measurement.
{"formula": "V5Fe4Co", "space_group": "P4/mmm", "property": "optical response and colour of a metal", "method": {"name": "r²SCAN", "program": "dft", "known_error": "In our tests on 21 metals, its reflectance near 633 nm missed the measured one by 4 percentage points in the median, but by 19 to 28 in copper, TiN and AuAl₂, and in an earlier test by 38 in VN."}, "notes": ["The spectrum is that of independent particles, without local fields or spin–orbit coupling. The free electrons' damping isn't calculated, but taken as 0.1 eV. The transitions between bands are smeared by 0.1 eV, and their lifetimes, which would smooth peaks and dips, are left out.", "A reflectance is a flat surface's at normal incidence, and the colour is that of its mirror reflection in daylight. They and ε are means over polarisations. The film is free-standing and has that mean ε, and the sunlight is AM1.5G. The sphere is far smaller than the wavelength, and a value for a range is a mean over photon energy. The dip is the lowest clear local minimum from 390 to 750 nm, and its place is only rough.", "These are the figures of the magnetic order that is given, and can change much with that order. The plasma energy and colour can be far off if the moments are false.", "The lowest plasmon is taken as the first energy at which ε₁ rises through zero with an ε₂ under 2, or under 5 if that zero is sharp. The strongest peak of energy loss can lie far higher. Over 8 eV ε₁ often grazes zero, so the plasmon can be many eV wide, and another zero could have counted. Its energy hasn't been tested against measurement.", "The remaining notes are on the crystal's structure and ground state.", "r²SCAN puts the magnetic metals Cr, Fe and Co too low in energy beside many of their compounds, so one that has been made can seem unstable, most of all where that element is among its competing phases.", "r²SCAN can give a metal moments that are too large, or that the real one lacks, and can choose the wrong order."], "structure": {"cell": {"a": 2.929, "c": 14.474}, "sites": [["V", "1a", 0, 0, 0], ["V", "2g", 0, 0, 0.2021], ["V", "2g", 0, 0, 0.4021], ["Fe", "2h", 0.5, 0.5, 0.102], ["Fe", "2h", 0.5, 0.5, 0.3047], ["Co", "1d", 0.5, 0.5, 0.5]], "relaxed_in": "r²SCAN", "starting_structure": "a calculated one from the Alexandria database"}, "values": {"unscreened_plasma_energy_of_free_electrons_eV": 3.89, "least_unscreened_plasma_energy_over_polarisations_eV": 2.85, "polarisation_of_plasmon_and_onset": "across c", "lowest_plasmon_eV": 16.04, "interband_onset_eV": null, "reflectance_percent": {"450 nm": 53, "550 nm": 51, "633 nm": 50, "650 nm": 50}, "permittivity_at_633_nm": {"ε1": 6.0, "ε2": 20}, "dip_in_reflectance": {"wavelength_nm": 620, "reflectance_percent": 50}, "interband_ε2": {"0.5 eV": 125, "0.75 eV": 51, "1 eV": 30, "1.25 eV": 25, "1.5 eV": 25, "2 eV": 20, "3 eV": 25, "5 eV": 9.2}, "colour_CIELAB": {"L*": 77, "a*": 0, "b*": -2, "C*": 2}, "sunlight_absorbed_by_an_opaque_piece_percent": 41, "daylight_through_a_10_nm_film_percent": 20, "width_of_hyperbolic_range_eV": 0.0, "absorption_of_a_small_sphere_in_water_um2_per_um3": {"400 to 700 nm": 9.7, "700 to 1350 nm": 5.4}, "mean_interband_ε2_from_800_to_2500_nm": 43}, "ground_state": {"method": "r²SCAN", "program": "dft", "energy_above_hull_meV_per_atom": 78, "magnetic_order": "ferrimagnetic"}, "notes_on_the_results": {"notes": ["The free electrons' plasma energy is 3.89 eV (4.3 across c and 2.8 along c). The plasmon is given for light polarised across c, where the crystal conducts best. That polarisation's ε₁ first rises through zero at 1.32 eV, but with an ε₂ of 26 that is too damped to count as a plasmon. The lowest zero that is sharp, or has little loss, is the plasmon at 16.04 eV.", "Up to 8 eV, the mean ε₂ of the transitions between bands has local peaks of 26 at 3.2 eV and 6.5 at 7.2 eV. For light polarised across c, the ε₂ of the transitions between bands is already over 1 at 0.3 eV, the lowest energy that is looked at, so no onset is given. A clear window, in which it stays under 1 just above the plasmon, is looked for only where the plasmon lies under 5 eV.", "The absorption of a small sphere of it in water has no strong, clear peak between 0.5 and 5 eV, but rises to 47 μm² per μm³ by 5 eV. The sphere's plasmon needs ε₁ near −3.5 and a small ε₂.", "From 0.3 eV, the lowest energy that is looked at, to 0.44 eV, ε₁ is negative for one polarisation and positive for another. But to count as hyperbolic it has to be larger in size than ε₂ in both, and no such range is 0.05 eV wide. Within that stretch it comes nearest at 0.32 eV, where ε is −122 + 162i across c and 45 + 199i along c."]}, "run_times": {"this_property": ["r²SCAN single point with independent-particle optics (10 atoms, 864 k-points, 432-point k-mesh for the optics, 167 bands, k·p interpolation between the k-points, spin-polarised): 66 s on 16 vCPUs (AMD EPYC)."]}}